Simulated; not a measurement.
{"formula": "Mg2Pb", "space_group": "Fm-3m", "property": "relaxed structure and ground state", "method": {"name": "HSEsol", "program": "dft", "in_general": "The crystal is relaxed with density functional theory in a plane-wave PAW code, using HSEsol, a hybrid of PBEsol with a quarter of exact exchange at short range, with spin. DFT starts from a learned potential's guess (PET-MAD or PET-OMat) where that lies near the starting structure, and from the starting structure too where the guess goes far. A few collinear magnetic orders are tried wherever a moment survives, and the relaxation keeps the starting symmetry unless such an order lowers it. All this is at 0 K, for perfectly ordered crystals, without zero-point energy, spin–orbit coupling, a Hubbard U or long-range dispersion forces. Here r²SCAN relaxes each crystal first and searches its magnetic orders. HSEsol then relaxes it again on a coarser k-mesh, and its energy is corrected to the usual mesh by the change that r²SCAN shows between the two. In HSE06, where we tested it, that leaves an error of about 2 meV per atom in an insulator, and up to 20 in a metal. Where both functionals give a crystal no moments and a gap of over 0.15 eV, and r²SCAN shows that the coarser mesh displaces its structure, that is corrected in the same way.", "caveats": ["Spin–orbit coupling, which is left out, may narrow or close this gap. In our tests on 186 insulators with lead, pooled over methods from PBE and r²SCAN to hybrids and G₀W₀, it took 0.3 eV off the gap in the median, and up to 1.4.", "HSEsol keeps HSE06's screening length, which HSE06's authors chose partly by its agreement with 13 solids' measured band gaps, and this crystal may have been among them."]}, "values": {"volume_Å3_per_atom": 26.0, "density_g_per_cm3": 5.45, "formation_energy_eV_per_atom": -0.169, "band_gap_eV": 0.27, "least_direct_gap_eV": 0.73, "magnetic_order": "none"}, "structure": {"cell": {"a": 6.782}, "sites": [["Mg", "8c", 0.25, 0.25, 0.25], ["Pb", "4a", 0, 0, 0]], "relaxed_in": "HSEsol", "starting_structure": "a measured one from the Crystallography Open Database", "before_relaxation": {"space_group": "Fm-3m", "cell": {"a": 6.815}, "sites": [["Mg", "8c", 0.25, 0.25, 0.25], ["Pb", "4a", 0, 0, 0]]}}, "measured": ["Measured at an unlisted temperature: a = 6.815 Å (Fässler and Kronseder, Zeitschrift für Kristallographie - New Crystal Structures 214, 438, 1999; COD 8101623). The relaxed volume is 1.4% smaller."], "notes_on_the_results": {"notes": ["Relaxed Mg₂Pb: space group Fm-3m, 3 atoms in the primitive cell, 26.00 Å³ per atom, 5.45 g/cm³", "Neighbours: Mg has 4 Pb at 2.94 Å and 6 Mg at 3.39 Å. Pb has 8 Mg at 2.94 Å [cube].", "Formation energy: −0.169 eV per atom, from hcp Mg (space group P6_3/mmc) and fcc Pb (space group Fm-3m).", "Magnetism: no moments.", "r²SCAN had relaxed the crystal to 26.53 Å³ per atom.", "Band gap (HSEsol): 0.27 eV, indirect, from Γ to X. The least direct gap is 0.73 eV, at Γ. Spin–orbit coupling, which is left out, may narrow or close this gap. In our tests on 186 insulators with lead, pooled over methods from PBE and r²SCAN to hybrids and G₀W₀, it took 0.3 eV off the gap in the median, and up to 1.4. On this structure r²SCAN's gap is 0.26 eV, and its least direct gap is 0.78 eV."]}, "run_times": {"this_calculation": ["r²SCAN single point, 6 runs (3 atoms): from 3 s (5×5×5 k-mesh, light settings) to 9 s (5×5×5 k-mesh, spin-polarised) on 4 vCPUs (Intel Xeon), summing to 34 s.", "r²SCAN relaxation (3 atoms, 6×6×6 k-mesh, 3 steps): 11 s on 4 vCPUs (Intel Xeon).", "HSEsol relaxation (3 atoms, 5×5×5 k-mesh, 3 steps): 14 s on 16 vCPUs (Intel Xeon).", "r²SCAN single point with band energies, 4 runs (3 atoms, 7×7×7 k-mesh): from 1 s (bands at 25 k-points) to 7 s (bands at 11 k-points) on 4 vCPUs (Intel Xeon), summing to 15 s.", "HSEsol single point with band energies, 2 runs (3 atoms, 6×6×6 k-mesh): 8 s (bands at 2 k-points) and 39 s (bands at 3 k-points) on 16 vCPUs (Intel Xeon).", "Together these used 20 vCPU-minutes."]}}